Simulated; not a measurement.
{"property": "migration barrier, by several methods", "host": "TiO2", "host_structure": "anatase", "defect": "interstitial Mn", "charge": 3, "unpaired_electrons": 4, "definition": "The highest point of the lowest path that was found on which the guest can travel without end in at least one direction, counted from the defect's lowest form (a form is a relaxed local minimum), at a fixed charge and spin. As for diffusion in equilibrium, the path needn't pass through that form, though a guest that starts there has to get out of it first. The guest may take a host atom's site while that atom stays beside it (within 3.3 Å for the lowest form, unless the path has a lower one, and about 4.7 Å on the way, or 0.3 Å more in the larger cell). It leaves out the energy to form the defect, and any trapping at others. That path is r²SCAN's, for travel in all three dimensions. A rough first look in r²SCAN tried the charges +3, +2, +1 and 0, and set aside +1 and 0, for which it had no lowest form that held its carriers. This one was taken as the lowest of the rest over part of the gap. It needn't be the stable one at a given Fermi level.", "in_every_method": "The structures are r²SCAN's, in fixed supercells on the host's r²SCAN lattice, and the other methods' values are at those. A method shares the doubts of those that it builds on. There is no zero-point, thermal or spin–orbit term, and the two functionals have no added dispersion term. The number of unpaired electrons is held. A charged cell has a uniform background, and no correction, which would nearly cancel in a barrier.", "check_against_measurements": "The only measured barriers of interstitials in oxides were of H, Li and He in TiO₂, SnO₂ and In₂O₃. The methods agreed far better with each other than with those. The search can miss a lower form or path, which no later method would mend, and a measured barrier can include trapping or be along a harder direction.", "methods": [{"method": "r²SCAN", "program": "dft", "how": "Plane-wave PAW DFT, on the host's r²SCAN lattice, with the supercell fixed and all atoms free. Forms were relaxed from many starts and joined by climbing-image elastic bands, in r²SCAN at 420 eV, in 96 sites with one mean-value k-point. The search then went on from its low forms and hops in 216 sites with one mean-value k-point. In all it took 52 relaxations and 25 bands in r²SCAN. r²SCAN's barrier is from single points on the deciding structures, at 520 eV with 2×2×2 k-points. Those runs were made earlier, and aren't among the times below.", "known_error": "It missed 5 measured barriers in oxides by 0.42 eV on average (at worst 1.16 too low).", "barrier_eV": 0.95}, {"method": "HSE06", "program": "dft", "how": "r²SCAN's value, plus the change from r²SCAN to HSE06 in self-consistent single points, in 96 sites at 520 eV with one mean-value k-point.", "known_error": "It missed 5 measured barriers in oxides by 0.44 eV on average (at worst 1.17 too low).", "barrier_eV": 1.02}, {"method": "RPA+ on r²SCAN's orbitals", "program": "dft", "how": "r²SCAN's value, plus the change from r²SCAN to exact exchange with random-phase correlation and a local short-range correction, evaluated once on r²SCAN's orbitals. That is for the whole cell of 96 sites at 500 eV, without the cores' correlation, at the one k-point (½, ½, 0).", "known_error": "It missed 5 measured barriers in oxides by 0.47 eV on average (at worst 1.16 too low). Another k-point moved its change by up to 0.24 eV in a test with a small gap, and by 0.03 or less in four others.", "barrier_eV": 0.99, "each_run_with_its_scf": ["38.1 minutes on 32 vCPUs, with 31 GiB", "33.9 minutes on 32 vCPUs, with 31 GiB"]}, {"method": "RPA+ on HSE06's orbitals", "program": "dft", "how": "HSE06's value, plus the change from HSE06 to exact exchange with random-phase correlation and a local short-range correction, evaluated once on HSE06's orbitals. That is for the whole cell of 96 sites at 500 eV, without the cores' correlation, at the one k-point (½, ½, 0).", "known_error": "It missed 5 measured barriers in oxides by 0.47 eV on average (at worst 1.16 too low). Other k-points moved its change by up to 0.05 eV in five hops in Si and Ge.", "barrier_eV": 1.02, "each_run_with_its_scf": ["51.2 minutes on 60 vCPUs, with 43 GiB", "59.2 minutes on 60 vCPUs, with 42 GiB"]}, {"method": "CCSD(T) embedded in RPA+", "program": "dft", "how": "The value in RPA+ on HSE06's orbitals, plus the change when coupled cluster with singles, doubles and perturbative triples replaces it for 52 electrons on and around 1 Mn and 5 O, in the same cell and at the same k-point. It keeps about 8 to 11 virtual natural orbitals for each occupied one, with an MP2 correction for more. The rest of the crystal stays in RPA+.", "known_error": "It missed 5 measured barriers in oxides by 0.46 eV on average (at worst 1.13 too low). A larger region or more virtual orbitals moved it by up to 0.03 eV in five simple closed-shell hops.", "barrier_eV": 1.02, "each_run_with_its_scf_and_rpa": ["100.1 minutes on 60 vCPUs, with 78 GiB", "122.8 minutes on 60 vCPUs, with 77 GiB"]}], "warnings_in_those_runs": {"correlation_precision": "With these settings, the correlated method runs partly below double precision."}, "structures": {"about": "r²SCAN's places in the smaller cell, in Å, of the atoms near the change, at the minimum and then at the saddle, where like atoms are paired by nearness. The saddle needn't lie beside the minimum, so the arrows needn't show a single hop, and an atom's periodic image may be nearer to the guest than the place that is shown. A star marks CCSD(T)'s region.", "unit_cell_ang": [[3.778, 0.0, 0.0], [0.0, 3.778, 0.0], [0.0, 0.0, 9.583]], "supercell_ang": [[-7.556, -7.556, 0.0], [7.556, -7.556, 0.0], [0.0, 7.556, 9.583]], "atoms": ["Mn* 0.00 0.00 0.00 → 0.00 0.66 0.80", "O* 0.00 1.80 -0.48 → 0.00 1.88 -0.56", "O* 1.85 0.00 0.13 → 1.76 0.03 0.24", "O* -1.85 0.00 0.13 → -1.76 0.03 0.24", "O* 0.00 0.00 2.42 → 0.00 -0.13 2.47", "O* 0.00 -1.80 -0.48 → 0.00 -1.85 -0.56", "O -1.96 1.88 1.77 → -1.72 1.86 1.75", "O 1.96 1.88 1.77 → 1.72 1.86 1.75", "Ti 1.96 0.00 2.26 → 2.08 -0.08 2.30", "Ti -1.96 0.00 2.26 → -2.08 -0.08 2.30", "Ti -2.03 2.03 -0.20 → -2.07 2.02 -0.26", "Ti 2.03 2.03 -0.20 → 2.08 2.02 -0.26", "Ti 2.03 -2.03 -0.20 → 1.91 -1.93 -0.21", "Ti -2.03 -2.03 -0.20 → -1.91 -1.93 -0.21", "O 0.00 0.00 -2.92 → 0.00 0.01 -2.95", "O -1.96 -1.88 1.77 → -2.04 -1.89 1.80", "O 1.96 -1.89 1.77 → 2.04 -1.89 1.80", "Ti 0.00 1.93 -2.63 → 0.00 1.91 -2.62", "Ti 0.00 -1.93 -2.63 → 0.00 -1.90 -2.57"]}, "run_times": ["r²SCAN single point, in the DFT code, 2 runs (97 atoms): 19 to 20 s each on 16 vCPUs (AMD EPYC).", "HSE06 single point, in the DFT code, 2 runs (97 atoms): 118 to 144 s each on 16 vCPUs (AMD EPYC).", "RPA+ single point on r²SCAN's orbitals, in the DFT code, 2 runs (97 atoms): 2,033 to 2,288 s each on 32 vCPUs (AMD EPYC).", "RPA+ single point on HSE06's orbitals, in the DFT code, 2 runs (97 atoms): 3,075 to 3,553 s each on 60 vCPUs (Intel Xeon).", "CCSD(T) within RPA+ single point on HSE06's orbitals, in the DFT code, 2 runs (97 atoms): 6,007 to 7,370 s each on 60 vCPUs (Intel Xeon)."]}